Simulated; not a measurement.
{"formula": "SrNi2Ir", "space_group": "R-3m", "property": "electric field gradients and quadrupole couplings", "method": {"name": "r²SCAN", "program": "our DFT code", "known_error": "These runs use our DFT code's usual PAW data, as the ground state did."}, "notes": ["The gradients are for atoms at rest. Vzz is the tensor's principal value of largest size. A coupling is the size of eQVzz/h, for the isotope's tabulated quadrupole moment Q (Stone, IAEA, INDC(NDS)-0833, 2021).", "Spin–orbit coupling is left out, which can move the gradients at and beside Ir. In our tests it moved some heavy elements' by next to nothing, and Bi's in Bi₂Se₃ by over half.", "The gradients are those of the magnetic state, whose order, uneven filling of the orbitals or slight distortion can give a site a gradient or an asymmetry that the structure's symmetry forbids. Where it makes a site's atoms differ, the largest is given. An NQR line leaves out the hyperfine field of that order, which would split it.", "The remaining notes are on the crystal's structure and ground state.", "The magnetic orders were compared without spin–orbit coupling, which is strong on Ir, and can change which is lowest."], "caution": "Some of these results are doubtful; see the notes after them.", "values": {"sites": {"Sr": {"Vzz_1e21_V_per_m2": -10.1, "asymmetry": 0.0, "isotope": "87Sr", "quadrupole_coupling_size_MHz": 74.3, "highest_NQR_line_MHz": 12.4}, "Ni": {"Vzz_1e21_V_per_m2": -0.75, "asymmetry": 0.0, "isotope": "61Ni", "quadrupole_coupling_size_MHz": 2.93, "highest_NQR_line_MHz": 1.46}, "Ir": {"Vzz_1e21_V_per_m2": 14.2, "asymmetry": 0.0, "Vzz_axis": "along c", "isotope": "191Ir", "quadrupole_coupling_size_MHz": 279, "highest_NQR_line_MHz": 140}}}, "structure": {"cell": {"a": 4.166, "c": 15.464}, "sites": [["Sr", "3a", 0, 0, 0], ["Ni", "6c", 0, 0, 0.184], ["Ir", "3b", 0, 0, 0.5]], "relaxed_in": "r²SCAN", "starting_structure": "a calculated one from the Alexandria database"}, "ground_state": {"method": "r²SCAN", "program": "our DFT code", "energy_above_hull_meV_per_atom": 23, "magnetic_order": "ferromagnetic", "kind_of_order_is_decided_in_this_method": false}, "notes_on_the_results": {"notes": ["By Löwdin's projections in our DFT code, Ir's d orbitals hold 8.08 electrons, and dxy + dx²−y² − (dxz + dyz)/2 − dz² is −0.38, with z along the axis of Vzz. These counts move charge from anions to cations, so they compare only between sites with like neighbours, and to about 0.03 electron. A positive imbalance makes Vzz more positive, but uneven p orbitals, which aren't counted, often outweigh it.", "The gradient at Ir is less sure than the known error says.", "The gradient at Ni is less sure than the known error says. In our repeats of gradients over 0.3 × 10²¹ V/m² that passed our other checks, our DFT code's and VASP's sizes differed by over a quarter at 17 of 48 sites of Ni, against 4% of the sites of most other elements.", "At Sr and Ni, a coarser mesh of k-points may change the gradient by up to a quarter, or by 0.04 × 10²¹ V/m² where it is small.", "The remaining notes are on the crystal's structure and ground state.", "The magnetic order is undecided, since the lowest states are too close to rank with confidence. DFT often gives a metal weak moments that the real one lacks, so this one's may not be real."]}, "run_times": {"this_property": ["Our DFT code, r²SCAN single point with electric field gradients (4 atoms, 15,680 k-points, spin-polarised): 2.2 min on 16 vCPUs (Intel Xeon).", "Our DFT code, r²SCAN single point with electric field gradients on a coarser k-mesh as a check (4 atoms, 5,600 k-points, spin-polarised): 87 s on 4 vCPUs (Intel Xeon).", "Our DFT code, r²SCAN single point (4 atoms, 3,456 k-points, spin-polarised): 29 s on 16 vCPUs (AMD EPYC).", "Together these used 50 vCPU-minutes."]}}